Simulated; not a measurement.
{"material": "amorphous Mg₀.₇B₀.₃O₁.₁₅ on monolayer WS₂", "family": "amorphous insulators on monolayer channels", "design": {"channel": "WS2", "host": "Mg", "guest": "B", "share": 0.3, "nitrogen": 0}, "what": "one periodic stack of amorphous Mg₀.₇B₀.₃O₁.₁₅ and monolayer WS₂, with two interfaces", "formula": "Mg47W12B20H8O81S24", "method": "A stack is periodic, with one perfect trigonal prismatic sheet of 12 formula units between the two faces of a film of the insulator. The film was melted and quenched alone by the learned potential PET-MAD, with every mass set to 25 u, and four hydrogens on each face, which extra anions balance (two H₂O in an oxide). Restraints kept it within 21 Å, the anions apart, and each hydrogen on an anion near its face. That potential, with D3's dispersion, laid the sheet on the film and set the stack's height. Then r²SCAN+rVV10 relaxed its atoms for up to about eight steps at Γ, and r²SCAN at one other k-point lined up the sheet and the film's middle by the potentials at their atoms. The insulator's edges are medians over 6 cells of the glass alone, which PET-MAD quenched and r²SCAN relaxed. They are from PBE0 with 1/ε∞ of exact exchange, in one snapshot of PET-MAD's zero-point and 300 K vibrations. The sheet is cut from the 2H crystal, as r²SCAN+rVV10 relaxes that. Its edges are the free sheet's in HSE06, each moved as spin–orbit coupling moves r²SCAN's. The code is our DFT code, but for the crystal, the spin–orbit shifts and the glass's ε∞, which are VASP's.", "check_against_measurements": {"summary": "This method failed its check, against 20 barriers for holes by photoemission on MoS₂ and WS₂ of one or more layers. A change of insulator was 1.31 eV off (root mean square), where 0.5 was allowed and predicting no change gives 1.28. The values were 1.0 eV off, and the worst, one each of TiO₂ and ZnO, 2.5 eV. Three changes of channel on silica were 0.95 eV off, against 0.57. Six conduction edges by internal photoemission were from 0.4 eV too low to 1.4 eV too high. These figures are from before hydrogen was tethered to the anions in the melt. The channel's gap, which the barrier for electrons subtracts, is unchecked, as are the density, the permittivity and the bonds.", "properties": {}}, "caveats": ["The barriers rest on the dipoles of the film's faces, which the potential and the assumed amount of hydrogen set, and the standard errors leave that out. The potential feels no long-range field, and nothing keeps a film unpolarised. So a stack's barriers are for the film's middle, between faces whose own can differ by 2 eV. An insulator that is grown on a sheet may meet it quite differently, and its screening of the sheet's gap isn't included.", "A stack has a gap if r²SCAN gives it over 0.3 eV at its one k-point. The others are averaged in, and the mean is unsound if they are the majority.", "By our own rule, a cell is partly crystallised if its cations' strongest Bragg peak is over half a perfect crystal's. Glassy ones have 0.15 to 0.4 of it, and some lie between.", "The hybrid's gaps of these glasses can miss those of real films by about 2 eV either way. Silica's is 9.9 eV against a measured 8.9 (Afanas'ev and Stesmans, 2000).", "The quick quench leaves defects in some films, such as molecules of water, or silicon with under four anions."], "this_stack": {"electron_barrier_ev": 3.112, "hole_barrier_ev": 1.841, "r2scan_gap_at_one_k_point_ev": 2.079}, "mean_of_all_stacks": {"electron_barrier_ev": 3.022, "hole_barrier_ev": 1.932, "percent_with_a_gap": 100.0}, "partly_crystallised": false, "strongest_bragg_peak_of_the_cations": 0.154, "closest_pair_across_without_hydrogen": {"atoms": "S–O", "angstrom": 2.86}, "hydrogens_on_no_anion": 0, "quench_ps": 15.6, "structure_from_learned_potential": {"lattice_angstrom": [[10.97, 0.0, 0.0], [-5.485, 9.5, 0.0], [0.0, 0.0, 24.247]], "sites_fractional": [["W", 0.1951, 0.6747, 0.0668], ["S", 0.8604, 0.34, 0.0025], ["S", 0.8614, 0.3418, 0.1316], ["W", 0.3603, 0.0083, 0.0675], ["S", 0.0268, 0.6736, 0.0027], ["S", 0.0275, 0.6751, 0.1292], ["W", 0.1932, 0.1739, 0.067], ["S", 0.8608, 0.8416, 0.0022], ["S", 0.8603, 0.8411, 0.1312], ["W", 0.3607, 0.508, 0.0671], ["S", 0.0273, 0.1748, 0.0025], ["S", 0.027, 0.1746, 0.1316], ["W", 0.5284, 0.8415, 0.0675], ["S", 0.1937, 0.5074, 0.0029], ["S", 0.1945, 0.5088, 0.1316], ["W", 0.5269, 0.341, 0.0674], ["S", 0.1951, 0.0082, 0.0022], ["S", 0.1928, 0.0074, 0.1316], ["W", 0.6941, 0.675, 0.0666], ["S", 0.3606, 0.3413, 0.0027], ["S", 0.3598, 0.3414, 0.1317], ["W", 0.8609, 0.0079, 0.0669], ["S", 0.5273, 0.6748, 0.0025], ["S", 0.5278, 0.6743, 0.1312], ["W", 0.6946, 0.1744, 0.0675], ["S", 0.3633, 0.843, 0.0038], ["S", 0.3604, 0.8417, 0.1314], ["W", 0.8598, 0.5064, 0.0665], ["S", 0.5277, 0.1745, 0.0032], ["S", 0.5279, 0.175, 0.1321], ["W", 0.0271, 0.8423, 0.0664], ["S", 0.6931, 0.5067, 0.0024], ["S", 0.6947, 0.5092, 0.1309], ["W", 0.0273, 0.3409, 0.0672], ["S", 0.6937, 0.0081, 0.0027], ["S", 0.6949, 0.0075, 0.1315], ["O", 0.4368, 0.6257, 0.4894], ["Mg", 0.2865, 0.8954, 0.564], ["O", 0.5452, 0.5046, 0.8405], ["O", 0.6324, 0.0134, 0.5425], ["Mg", 0.1935, 0.3882, 0.7056], ["O", 0.0315, 0.9788, 0.6105], ["O", 0.3981, 0.8847, 0.3071], ["O", 0.5716, 0.7939, 0.7904], ["O", 0.9831, 0.9604, 0.5135], ["Mg", 0.267, 0.3103, 0.4055], ["B", 0.795, 0.6877, 0.7263], ["O", 0.7992, 0.9887, 0.7146], ["Mg", 0.492, 0.8226, 0.5165], ["O", 0.2516, 0.912, 0.3986], ["B", 0.7992, 0.0578, 0.3998], ["B", 0.9154, 0.3282, 0.2759], ["Mg", 0.6007, 0.2128, 0.2631], ["O", 0.7306, 0.8357, 0.8781], ["Mg", 0.3178, 0.9987, 0.328], ["Mg", 0.5401, 0.5872, 0.3538], ["O", 0.6691, 0.0412, 0.3813], ["O", 0.3591, 0.7529, 0.5762], ["Mg", 0.2734, 0.5969, 0.4337], ["B", 0.1, 0.9596, 0.2859], ["O", 0.2122, 0.7512, 0.8971], ["O", 0.6253, 0.8077, 0.3093], ["Mg", 0.4738, 0.9012, 0.7859], ["O", 0.4899, 0.1884, 0.333], ["O", 0.9491, 0.8251, 0.4114], ["Mg", 0.0357, 0.1461, 0.3084], ["O", 0.5232, 0.3804, 0.5331], ["O", 0.4578, 0.5744, 0.2737], ["O", 0.607, 0.3189, 0.4144], ["Mg", 0.3942, 0.329, 0.7895], ["Mg", 0.7498, 0.5465, 0.4117], ["Mg", 0.1224, 0.1849, 0.5927], ["Mg", 0.9998, 0.4831, 0.7166], ["O", 0.3634, 0.2112, 0.711], ["O", 0.4707, 0.0522, 0.8432], ["Mg", 0.0038, 0.3141, 0.4817], ["O", 0.3092, 0.3505, 0.5733], ["O", 0.3522, 0.7443, 0.7129], ["O", 0.0924, 0.4959, 0.5368], ["O", 0.96, 0.6328, 0.2502], ["Mg", 0.0379, 0.6451, 0.5137], ["O", 0.194, 0.8463, 0.4891], ["O", 0.5526, 0.3609, 0.2499], ["O", 0.456, 0.3747, 0.3638], ["B", 0.2857, 0.6929, 0.8928], ["O", 0.8487, 0.1199, 0.4492], ["Mg", 0.3652, 0.2946, 0.2905], ["O", 0.8701, 0.7701, 0.6832], ["B", 0.5725, 0.6817, 0.4697], ["O", 0.8208, 0.3236, 0.688], ["O", 0.4468, 0.0647, 0.5271], ["O", 0.6672, 0.8197, 0.4848], ["Mg", 0.4452, 0.2194, 0.4836], ["Mg", 0.7193, 0.2215, 0.4286], ["Mg", 0.9698, 0.9855, 0.693], ["Mg", 0.4666, 0.114, 0.6829], ["B", 0.6798, 0.9271, 0.6821], ["B", 0.9482, 0.9046, 0.5666], ["O", 0.0385, 0.3368, 0.8811], ["O", 0.973, 0.9509, 0.2823], ["O", 0.3326, 0.952, 0.6424], ["Mg", 0.9571, 0.4027, 0.8262], ["O", 0.11, 0.4608, 0.6529], ["O", 0.6795, 0.2361, 0.5063], ["Mg", 0.7854, 0.8846, 0.7997], ["O", 0.8146, 0.411, 0.601], ["Mg", 0.7348, 0.0245, 0.3], ["O", 0.147, 0.9924, 0.7131], ["O", 0.8427, 0.5847, 0.4873], ["Mg", 0.7113, 0.4952, 0.795], ["Mg", 0.5061, 0.4052, 0.6819], ["B", 0.5874, 0.1047, 0.5281], ["O", 0.3788, 0.6295, 0.3675], ["Mg", 0.1733, 0.6217, 0.6049], ["B", 0.4814, 0.9029, 0.2631], ["O", 0.0919, 0.7391, 0.588], ["Mg", 0.2605, 0.507, 0.3068], ["O", 0.6206, 0.6174, 0.4358], ["O", 0.1113, 0.9305, 0.8309], ["O", 0.1101, 0.7018, 0.7135], ["O", 0.9129, 0.3728, 0.4237], ["Mg", 0.7508, 0.1516, 0.7305], ["B", 0.2416, 0.7507, 0.7368], ["O", 0.5908, 0.0332, 0.2503], ["O", 0.8703, 0.025, 0.3619], ["B", 0.9735, 0.5033, 0.4029], ["B", 0.4566, 0.4134, 0.5726], ["Mg", 0.2735, 0.9271, 0.8547], ["B", 0.5197, 0.7166, 0.272], ["Mg", 0.7882, 0.5138, 0.2951], ["Mg", 0.4446, 0.854, 0.6428], ["O", 0.9694, 0.2034, 0.557], ["O", 0.1446, 0.1937, 0.6802], ["O", 0.2076, 0.3148, 0.3255], ["O", 0.6781, 0.5583, 0.718], ["B", 0.7422, 0.3453, 0.6481], ["B", 0.1051, 0.0465, 0.8147], ["Mg", 0.8408, 0.8281, 0.3446], ["O", 0.0712, 0.3854, 0.7654], ["O", 0.8183, 0.7874, 0.5692], ["O", 0.9084, 0.5308, 0.7942], ["Mg", 0.0253, 0.7444, 0.787], ["O", 0.4674, 0.7817, 0.2376], ["O", 0.8315, 0.7292, 0.7802], ["O", 0.2727, 0.1618, 0.4445], ["Mg", 0.481, 0.6646, 0.7283], ["O", 0.6243, 0.0098, 0.6692], ["B", 0.2817, 0.8635, 0.4455], ["Mg", 0.5473, 0.684, 0.858], ["O", 0.386, 0.8278, 0.4466], ["Mg", 0.7025, 0.6884, 0.6308], ["O", 0.9065, 0.2013, 0.277], ["O", 0.8002, 0.3441, 0.2746], ["Mg", 0.1165, 0.8475, 0.655], ["O", 0.6031, 0.2994, 0.6551], ["O", 0.3642, 0.6411, 0.8866], ["O", 0.6086, 0.7868, 0.6661], ["O", 0.225, 0.0864, 0.2829], ["Mg", 0.8148, 0.0242, 0.5207], ["B", 0.2216, 0.1327, 0.702], ["O", 0.1946, 0.3972, 0.4541], ["O", 0.5332, 0.5101, 0.6129], ["O", 0.2623, 0.809, 0.7884], ["O", 0.5564, 0.2879, 0.8034], ["O", 0.8237, 0.1929, 0.8091], ["O", 0.3886, 0.4624, 0.7319], ["Mg", 0.721, 0.4245, 0.5348], ["B", 0.5169, 0.2925, 0.3711], ["O", 0.9063, 0.5436, 0.365], ["Mg", 0.4804, 0.8399, 0.3719], ["O", 0.1129, 0.845, 0.3019], ["O", 0.0539, 0.4531, 0.2771], ["Mg", 0.2686, 0.4743, 0.5281], ["O", 0.9808, 0.035, 0.7956], ["O", 0.7285, 0.6217, 0.3366], ["Mg", 0.8293, 0.7641, 0.4826], ["Mg", 0.9624, 0.3554, 0.5971], ["O", 0.2123, 0.1862, 0.8197], ["Mg", 0.1186, 0.9739, 0.4537], ["Mg", 0.0596, 0.7497, 0.3767], ["O", 0.5523, 0.0953, 0.754], ["B", 0.5281, 0.1521, 0.8021], ["Mg", 0.0494, 0.2337, 0.8157], ["O", 0.1021, 0.6125, 0.4204], ["H", 0.5658, 0.4131, 0.2164], ["H", 0.9709, 0.646, 0.2104], ["H", 0.0384, 0.5319, 0.2682], ["H", 0.0287, 0.7299, 0.2689], ["H", 0.5391, 0.4531, 0.8737], ["H", 0.7621, 0.142, 0.8393], ["H", 0.7912, 0.8473, 0.9084], ["H", 0.1077, 0.3796, 0.9094]]}, "structure_after_r2scan": {"lattice_angstrom": [[10.97, 0.0, 0.0], [-5.485, 9.5, 0.0], [0.0, 0.0, 24.247]], "sites_fractional": [["W", 0.2342, 0.685, 0.0671], ["S", 0.8993, 0.3506, 0.0032], ["S", 0.9004, 0.3512, 0.1329], ["W", 0.4, 0.0187, 0.0668], ["S", 0.0648, 0.6825, 0.003], ["S", 0.0684, 0.6866, 0.1308], ["W", 0.2328, 0.1844, 0.0667], ["S", 0.8998, 0.8518, 0.0022], ["S", 0.9005, 0.8514, 0.1318], ["W", 0.4001, 0.5186, 0.0674], ["S", 0.0661, 0.1852, 0.0023], ["S", 0.0671, 0.1843, 0.1322], ["W", 0.5682, 0.852, 0.068], ["S", 0.2321, 0.5168, 0.0031], ["S", 0.2338, 0.5187, 0.1324], ["W", 0.5664, 0.3515, 0.0673], ["S", 0.2335, 0.0182, 0.0015], ["S", 0.2331, 0.0181, 0.1315], ["W", 0.7334, 0.6848, 0.067], ["S", 0.4003, 0.3521, 0.0023], ["S", 0.3983, 0.3509, 0.1315], ["W", 0.9003, 0.0183, 0.0673], ["S", 0.5667, 0.685, 0.0027], ["S", 0.5676, 0.6845, 0.1322], ["W", 0.7337, 0.1843, 0.0681], ["S", 0.4033, 0.8525, 0.0034], ["S", 0.3999, 0.8532, 0.1313], ["W", 0.8991, 0.517, 0.0678], ["S", 0.5681, 0.1856, 0.0027], ["S", 0.566, 0.1845, 0.1322], ["W", 0.0668, 0.852, 0.0665], ["S", 0.7334, 0.5176, 0.0025], ["S", 0.7326, 0.5184, 0.1321], ["W", 0.0663, 0.3511, 0.0678], ["S", 0.7336, 0.0186, 0.0027], ["S", 0.7347, 0.0177, 0.1328], ["O", 0.423, 0.6107, 0.4885], ["Mg", 0.2742, 0.8936, 0.5653], ["O", 0.5361, 0.5085, 0.8377], ["O", 0.614, 0.0015, 0.5412], ["Mg", 0.1787, 0.3898, 0.7072], ["O", 0.0835, 0.0001, 0.6009], ["O", 0.387, 0.8713, 0.3056], ["O", 0.5655, 0.8007, 0.7918], ["O", 0.9672, 0.922, 0.5127], ["Mg", 0.2541, 0.2971, 0.4051], ["B", 0.7851, 0.6896, 0.7187], ["O", 0.7958, 0.9927, 0.717], ["Mg", 0.4783, 0.8066, 0.5191], ["O", 0.2405, 0.8935, 0.3981], ["B", 0.7832, 0.0391, 0.4022], ["B", 0.9009, 0.3123, 0.2754], ["Mg", 0.5877, 0.1987, 0.263], ["O", 0.7308, 0.8257, 0.8776], ["Mg", 0.3057, 0.9834, 0.3279], ["Mg", 0.5278, 0.5768, 0.3525], ["O", 0.6541, 0.0252, 0.383], ["O", 0.3527, 0.7517, 0.5796], ["Mg", 0.2601, 0.5816, 0.4324], ["B", 0.0896, 0.9466, 0.2847], ["O", 0.2319, 0.7808, 0.9023], ["O", 0.6094, 0.7929, 0.3083], ["Mg", 0.4657, 0.9058, 0.7861], ["O", 0.4769, 0.1753, 0.3332], ["O", 0.9426, 0.8138, 0.4075], ["Mg", 0.0194, 0.1317, 0.31], ["O", 0.514, 0.3815, 0.5286], ["O", 0.4424, 0.5591, 0.2718], ["O", 0.5931, 0.3061, 0.4149], ["Mg", 0.3846, 0.3324, 0.7863], ["Mg", 0.7318, 0.5292, 0.4115], ["Mg", 0.1333, 0.2019, 0.5967], ["Mg", 0.99, 0.4922, 0.7168], ["O", 0.3416, 0.2083, 0.7105], ["O", 0.4691, 0.0619, 0.8439], ["Mg", 0.9903, 0.2948, 0.4795], ["O", 0.3135, 0.3636, 0.5759], ["O", 0.3477, 0.7532, 0.7159], ["O", 0.0843, 0.4958, 0.5358], ["O", 0.9443, 0.618, 0.2486], ["Mg", 0.0224, 0.6402, 0.5183], ["O", 0.1826, 0.8283, 0.4888], ["O", 0.5405, 0.3479, 0.2503], ["O", 0.4441, 0.3632, 0.364], ["B", 0.298, 0.7158, 0.8955], ["O", 0.8298, 0.0937, 0.453], ["Mg", 0.3517, 0.2783, 0.2912], ["O", 0.852, 0.7578, 0.671], ["B", 0.5626, 0.6645, 0.4758], ["O", 0.8019, 0.3396, 0.6947], ["O", 0.4321, 0.0586, 0.5263], ["O", 0.6582, 0.7824, 0.5059], ["Mg", 0.4312, 0.2119, 0.4837], ["Mg", 0.7037, 0.2067, 0.429], ["Mg", 0.9455, 0.9751, 0.676], ["Mg", 0.4539, 0.1212, 0.6834], ["B", 0.6773, 0.9371, 0.6836], ["B", 0.9662, 0.9401, 0.5683], ["O", 0.0391, 0.3647, 0.884], ["O", 0.9633, 0.9404, 0.2817], ["O", 0.3272, 0.9543, 0.6436], ["Mg", 0.9491, 0.4194, 0.8274], ["O", 0.0941, 0.4572, 0.653], ["O", 0.6676, 0.2274, 0.5067], ["Mg", 0.7822, 0.8927, 0.7981], ["O", 0.8045, 0.4006, 0.6012], ["Mg", 0.7194, 0.0103, 0.3012], ["O", 0.1172, 0.9887, 0.7128], ["O", 0.8282, 0.578, 0.4887], ["Mg", 0.7035, 0.5, 0.7929], ["Mg", 0.4991, 0.4168, 0.6779], ["B", 0.5719, 0.0954, 0.5276], ["O", 0.3654, 0.6134, 0.3664], ["Mg", 0.1677, 0.621, 0.6068], ["B", 0.4695, 0.8892, 0.2613], ["O", 0.0827, 0.734, 0.5905], ["Mg", 0.2452, 0.4902, 0.3066], ["O", 0.6175, 0.6248, 0.4333], ["O", 0.1072, 0.9443, 0.8344], ["O", 0.1047, 0.708, 0.7143], ["O", 0.8996, 0.3516, 0.4206], ["Mg", 0.7457, 0.1627, 0.7324], ["B", 0.2346, 0.7573, 0.7388], ["O", 0.579, 0.02, 0.2485], ["O", 0.8546, 0.0086, 0.3632], ["B", 0.9591, 0.4827, 0.3993], ["B", 0.4595, 0.4256, 0.5692], ["Mg", 0.2711, 0.9408, 0.8546], ["B", 0.505, 0.7015, 0.2703], ["Mg", 0.7732, 0.4987, 0.294], ["Mg", 0.443, 0.8621, 0.6447], ["O", 0.9748, 0.2055, 0.556], ["O", 0.1242, 0.1941, 0.68], ["O", 0.1939, 0.2983, 0.3253], ["O", 0.6672, 0.5583, 0.7188], ["B", 0.7294, 0.3486, 0.6495], ["B", 0.0946, 0.0604, 0.8232], ["Mg", 0.8292, 0.8135, 0.3424], ["O", 0.0607, 0.3952, 0.7668], ["O", 0.8408, 0.9162, 0.5935], ["O", 0.9034, 0.5509, 0.7974], ["Mg", 0.0199, 0.7647, 0.7853], ["O", 0.4547, 0.7677, 0.2356], ["O", 0.8342, 0.7524, 0.7694], ["O", 0.2604, 0.1473, 0.4427], ["Mg", 0.4747, 0.6702, 0.7298], ["O", 0.628, 0.0237, 0.6688], ["B", 0.2707, 0.8462, 0.4455], ["Mg", 0.5454, 0.6882, 0.8576], ["O", 0.3754, 0.8109, 0.4469], ["Mg", 0.6944, 0.7231, 0.6192], ["O", 0.8912, 0.1851, 0.2774], ["O", 0.7866, 0.3294, 0.2731], ["Mg", 0.1143, 0.8518, 0.6554], ["O", 0.5882, 0.3034, 0.6518], ["O", 0.3667, 0.6532, 0.8893], ["O", 0.5985, 0.7956, 0.6681], ["O", 0.2164, 0.0717, 0.2813], ["Mg", 0.8001, 0.0164, 0.5312], ["B", 0.198, 0.1298, 0.7027], ["O", 0.1821, 0.3827, 0.4541], ["O", 0.5462, 0.5291, 0.6058], ["O", 0.2534, 0.8172, 0.7902], ["O", 0.5478, 0.2933, 0.8014], ["O", 0.8139, 0.2105, 0.8118], ["O", 0.3781, 0.467, 0.7281], ["Mg", 0.7073, 0.4149, 0.5367], ["B", 0.5031, 0.2791, 0.3714], ["O", 0.8848, 0.5238, 0.365], ["Mg", 0.4638, 0.8231, 0.3711], ["O", 0.1002, 0.83, 0.3001], ["O", 0.0397, 0.4364, 0.2761], ["Mg", 0.2517, 0.4649, 0.5277], ["O", 0.9657, 0.0483, 0.8151], ["O", 0.7145, 0.6081, 0.3352], ["Mg", 0.8202, 0.7558, 0.4746], ["Mg", 0.9566, 0.355, 0.5945], ["O", 0.2059, 0.2002, 0.8214], ["Mg", 0.1108, 0.957, 0.4526], ["Mg", 0.048, 0.7313, 0.3743], ["O", 0.542, 0.0986, 0.7532], ["B", 0.522, 0.1585, 0.8014], ["Mg", 0.0416, 0.2491, 0.8204], ["O", 0.0919, 0.591, 0.4116], ["H", 0.5498, 0.404, 0.2185], ["H", 0.9552, 0.6302, 0.2092], ["H", 0.0251, 0.5153, 0.2666], ["H", 0.0152, 0.7158, 0.2674], ["H", 0.5277, 0.4521, 0.8697], ["H", 0.7519, 0.1557, 0.8414], ["H", 0.8071, 0.8381, 0.9005], ["H", 0.1272, 0.4247, 0.9019]]}, "definitions": "The barrier for holes is the channel's valence edge less the insulator's, and that for electrons is the insulator's conduction edge less the channel's. By our own rule, the glass's valence edge passes over one filled level for every 20 anions, which in oxides usually puts it 0.2 to 0.7 eV under the highest, and with nitrogen can put it further. Its conduction edge passes over up to as many empty levels that are spread over fewer than ten atoms.", "run_times": ["r²SCAN and HSE06 on the channel in our DFT code, 2 runs (3 to 12 atoms): 22 to 28 s each on 16 vCPUs (AMD EPYC, Intel Xeon).", "melt, quench and vibrations of the glass with PET-MAD, 6 runs (129 atoms): 2,353 to 2,825 s each on 4 vCPUs (AMD EPYC).", "r²SCAN relaxation of the glass in our DFT code, 6 runs (129 atoms): 136 to 597 s each on 16 vCPUs (AMD EPYC, Intel Xeon).", "levels of the glass in our DFT code, once with HSE06 and twice with dielectric-dependent PBE0, 6 runs (129 atoms): 251 to 660 s each on 16 vCPUs (Intel Xeon).", "melt and quench of the film with PET-MAD, 16 runs (156 atoms): 1,926 to 3,214 s each on 4 vCPUs (AMD EPYC).", "relaxation of the sheet on the film with PET-MAD and D3, 16 runs (192 atoms): 480 to 947 s each on 4 vCPUs (AMD EPYC, Intel Xeon).", "r²SCAN+rVV10 relaxation of the stack in our DFT code, 16 runs (192 atoms): 54 to 220 s each on 16 vCPUs (AMD EPYC, Intel Xeon)."]}